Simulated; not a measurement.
{"film": "amorphous InGaZnO₄ (cooled at 3 K/ps)", "defect": "two H in an oxygen vacancy", "method": "Plane-wave PAW DFT in VASP 6.6.1, with the potentials In_d, Ga_d_GW, Zn, O and H, at 450 eV, in a periodic amorphous cell of about 72 metal atoms, made self-consistent at the one k-point (¼, ¼, ¼). Each run begins with a rough one in PBEsol, which in a charged cell gives a BRMIX warning, as it starts from neutral atoms. Every run is a single point at a structure that r²SCAN relaxed in our DFT code, in a cell that a learned potential had quenched. A defect's structure is a minimum from a search about one site. It needn't be the lowest there, nor its charge the stable one. The cell has one defect for about 100 O, and a uniform background cancels any charge. Its O are matched to the perfect film's by the least movement, which also names any vacant site, and a distance from the defect is from the nearest of that site and its H. r²SCAN and LAK are meta-GGAs, and HSE06 is a screened hybrid. A quadrupole coupling, as NMR sees it, is C_Q = eQV_zz/h, where V_zz is the largest principal value in size of the electric field gradient at the nucleus, with the atoms at rest and no spin. η is that tensor's asymmetry, from 0 to 1, and near 1 the sign of C_Q means little. Q is 2.85783 for ²H, −25.58 for ¹⁷O, 772 for ¹¹⁵In, 107 for ⁷¹Ga and 122 for ⁶⁷Zn, in mb (Pyykkö, Mol. Phys. 116, 1328, 2018), the last good to 8%. The cores are frozen, so their polarisation is left out. The atoms described are any H, any hydroxyl's O, the nearest metal to any H on metal and, where electrons are trapped, the nearby metal or pair of metals whose spheres gain most s electrons in r²SCAN. Beside an H, those must also match the metals that hold the electrons in our DFT code. If that leaves no O or no metal, the most changed one is added, which is that within 4 Å whose 1s level the defect moves most, up or down. In, Ga and Zn count as bonded to O within 2.65, 2.35 and 2.5 Å, and to H within 2.45, 2.2 and 2.25, and H to O within 1.3.", "film's_making": "The film is modelled by 8 cubic, periodic and stoichiometric cells of 168 atoms, with no surface and no hydrogen of their own. A learned potential cooled each from a melt, at 3 K/ps from 1,900 to 700 K, at no pressure. r²SCAN relaxed the cells to zero pressure, though a cube keeps a shear stress of about 1 GPa, and aged them: it put a vacancy (neutral, and +2) or a proton at each O, or a hydride beside each metal atom, relaxed, undid that and relaxed again, and kept any form that was over 0.04 eV lower with no O–O or metal–metal bond. A wider search can still find lower ones. A sputtered or ALD film isn't made so, and its structure may differ.", "known_errors": "Against PySCF's r²SCAN with all electrons in 11 small molecules, the gradients at In, Ga and Zn were on average 10 to 12% too small with the usual potentials, and 2 to 4% with semicore ones, which free the next s and p shells. With either they were about 4% too small at O, and 3% too large at H. In four cells of amorphous InGaZnO₄, semicore potentials raised In's by 10%, Ga's by 9% and Zn's by 4%. No value here is corrected for that. In five defects' cells with the usual potentials, a cutoff of 600 eV or four k-points moved an element's in r²SCAN by under 1% on average. No larger cell was tried, and no second code has repeated a film.", "lab_check": "Against seven measured couplings of Zn, Ga and O in crystalline oxides and hydroxides, r²SCAN's median miss was 20%, which misses our bar of 15%, LAK's 20% and HSE06's 18%. r²SCAN's were 20 to 26% too small at three Ga, 43% at the one Zn, and up to 17% too large at three O. With semicore potentials, which we tried afterwards, its median miss was 18%. We found none at In or H, or in a film.", "series": "Quadrupole couplings: pairs of H in oxygen vacancies in amorphous InGaZnO₄ (cooled at 3 K/ps)", "cell": {"name": "cell 1, site 100", "atoms_with_no_defect": "In24 Ga24 Zn24 O96", "side_Å": 12.86, "film's_density_g/cm³": 5.88}, "charge": "+2", "hydrogen_is": "one H on metal and a hydroxyl", "metals_about_the_vacant_site_in_the_perfect_film": "Ga3", "atoms_within_4_Å_of_the_defect_or_described_below,_by_their_numbers_in_this_cell,_xyz_in_Å": "the vacant site: 0.10 0.69 0.05; H 167: 0.00 0.00 0.00; H 168: -1.09 0.34 2.43; O 99: -1.34 -0.38 3.05; Ga 45: 0.98 0.26 -1.26; O 81: -1.91 1.92 1.95; O 91: 0.05 2.06 -1.40; Ga 24: -1.16 2.37 0.27; In 8: -3.18 0.83 3.33; Ga 46: 1.56 -1.37 1.11; Zn 68: -1.72 -1.83 1.65; Zn 58: 0.08 -0.40 4.41; O 124: 0.72 1.38 3.79; O 129: 2.10 0.35 1.50; O 120: 2.02 -1.36 -0.70; O 138: 0.04 -2.37 1.08; O 137: -0.07 -0.30 -2.77; O 126: 0.34 3.07 1.49; In 16: -0.78 2.88 3.58; O 85: -3.25 -0.85 1.10; O 131: -2.51 1.46 -0.88; Ga 47: 1.60 1.93 2.19; O 136: 2.46 1.11 -2.12; O 83: -2.31 2.21 4.85; In 12: -1.53 1.39 -2.85; In 6: -0.91 -2.19 -2.49; Zn 56: -3.52 -0.22 -0.71; O 84: 0.61 -2.31 4.28; O 108: -3.39 -0.14 5.30; In 10: 1.70 3.19 -2.22; O 115: -1.23 4.20 -0.38; O 96: -2.05 -3.35 2.80; O 112: -2.88 -1.70 -1.95; O 78: -0.46 -0.40 6.32", "about_this_form": ["The film doesn't go back once this defect is undone, so its changes include a lasting rearrangement."], "nuclei": [{"nucleus": "²H of atom 167", "is": "an H on metal", "neighbours_(and_how_many_O_each_metal_has)": "Ga at 1.61 Å (4 O); nearest O at 2.49 and 2.54 Å", "C_Q_MHz": {"r²SCAN": 0.057, "LAK": 0.059, "HSE06": 0.058}, "η": {"r²SCAN": 0.24, "LAK": 0.25, "HSE06": 0.23}}, {"nucleus": "²H of atom 168", "is": "a hydroxyl's H", "neighbours_(and_how_many_O_each_metal_has)": "nearest O at 0.984 and 1.84 Å; its O has Zn at 1.97 Å (4 O), Zn at 2.05 Å (4 O), In at 2.22 Å (5 O)", "C_Q_MHz": {"r²SCAN": 0.239, "LAK": 0.238, "HSE06": 0.241}, "η": {"r²SCAN": 0.01, "LAK": 0.01, "HSE06": 0.01}}, {"nucleus": "¹⁷O of atom 99", "is": "a hydroxyl's O", "neighbours_(and_how_many_O_each_metal_has)": "Zn at 1.97 Å (4 O), Zn at 2.05 Å (4 O), In at 2.22 Å (5 O); H at 0.984 Å", "from_the_defect_Å": 0.98, "in_the_perfect_film": "Zn at 1.87 Å (4 O), Zn at 1.93 Å (4 O), In at 2.07 Å (5 O)", "moved_from_there_Å": 0.65, "in_the_perfect_film_in_r²SCAN": {"C_Q_MHz": 3.48, "η": 0.45}, "C_Q_MHz": {"r²SCAN": -4.78, "LAK": -5.22, "HSE06": -4.76}, "η": {"r²SCAN": 0.21, "LAK": 0.19, "HSE06": 0.23}}, {"nucleus": "⁷¹Ga of atom 45", "is": "the nearest metal to an H on metal", "neighbours": "O at 1.91, 1.92, 2.01 and 2.03 Å; H at 1.61 Å; nearest metal Ga at 2.93 Å", "from_the_defect_Å": 1.61, "in_the_perfect_film": "O at 1.89, 1.89, 1.90, 1.94 and 2.10 Å; nearest metal Ga at 2.78 Å", "moved_from_there_Å": 0.54, "in_the_perfect_film_in_r²SCAN": {"C_Q_MHz": -11.3, "η": 0.25}, "C_Q_MHz": {"r²SCAN": -24.2, "LAK": -24.4, "HSE06": -25.0}, "η": {"r²SCAN": 0.51, "LAK": 0.5, "HSE06": 0.51}}], "other_atoms_within_4_Å": {"columns": "the atom (and its neighbours), its distance from the defect in Å, C_Q in MHz in the perfect film in r²SCAN, the same here in r²SCAN, LAK and HSE06, and η here in r²SCAN", "rows": ["O 81 (In2Ga) 1.84 -5.05 -5.23 -4.93 -5.45 0.38", "O 91 (In2Ga2) 1.99 4.21 -2.01 -1.96 -2.06 0.35", "Ga 24 (5 O) 2.11 -13.1 22.1 22.3 22.9 0.57", "In 8 (5 O) 2.33 -275 259 257 274 0.85", "Ga 46 (4 O) 2.35 -26.0 -21.1 -21.4 -22.0 0.97", "Zn 68 (4 O) 2.40 -14.1 -22.3 -22.6 -23.5 0.98", "Zn 58 (4 O) 2.41 24.2 20.5 20.8 20.6 0.47", "O 124 (InGaZn2) 2.49 -2.90 -3.62 -3.54 -3.66 0.51", "O 129 (Ga2Zn) 2.49 4.75 -4.34 -4.09 -4.54 0.51", "O 120 (Ga3) 2.54 4.79 5.15 4.87 5.34 0.58", "O 138 (InGaZn) 2.60 4.69 6.10 5.80 6.25 0.32", "O 137 (In3Ga) 2.78 -3.01 2.66 2.54 2.75 0.75", "O 126 (InGa2Zn) 2.79 -2.69 3.05 3.00 3.06 0.90", "In 16 (6 O) 2.81 165 -176 -176 -183 0.59", "O 85 (GaZn2) 2.81 3.32 2.98 2.77 3.10 0.18", "O 131 (InGaZn2) 2.87 -2.29 -2.99 -2.88 -3.04 0.46", "Ga 47 (4 O) 2.89 22.6 17.3 17.3 18.0 0.75", "O 136 (InGa2, was In2Ga2) 3.23 3.48 3.39 3.11 3.60 0.38", "O 83 (In3Zn) 3.29 1.62 -1.85 -1.71 -2.00 0.83", "In 12 (6 O) 3.40 -191 -165 -162 -176 0.60", "In 6 (4 O) 3.44 -191 -163 -160 -174 0.72", "Zn 56 (4 O) 3.59 13.5 13.6 13.9 13.9 0.50", "O 84 (Ga2Zn, was Ga2Zn2) 3.65 4.86 5.84 5.60 5.94 0.23", "O 108 (In2Ga) 3.70 3.61 4.43 4.04 4.71 0.20", "In 10 (5 O) 3.73 -318 -220 -217 -233 0.38", "O 115 (InGa2Zn) 3.78 -2.88 -2.90 -2.86 -2.94 0.52", "O 96 (GaZn2) 3.83 -4.33 -4.39 -4.13 -4.57 0.98", "O 112 (InZn3) 3.87 2.67 2.37 2.18 2.50 0.43", "O 78 (In2Zn2) 4.00 2.21 -2.05 -1.97 -2.14 0.78"]}, "run_times": ["r²SCAN ground state, with core levels and field gradients, in VASP, 2 runs (168 to 169 atoms): 471 to 869 s each on 16 vCPUs (AMD EPYC, Intel Xeon).", "LAK ground state, with core levels and field gradients, in VASP (169 atoms): 1,023 s on 16 vCPUs (AMD EPYC).", "HSE06 ground state, with core levels and field gradients, in VASP (169 atoms): 3,782 s on 16 vCPUs (AMD EPYC)."]}